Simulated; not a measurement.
{"formula": "La4In5", "space_group": "P6_3/mcm", "property": "Bader charges", "method": {"name": "r²SCAN, with Bader's analysis of the density", "program": "our DFT code", "known_error": "In our tests on over 100 crystals, our DFT code's and VASP's mean charges of an element differed by 0.01 e in the median, and by about 0.3 e at most, in perchlorates, where our DFT code's match a calculation with all the electrons."}, "notes": ["Sites are numbered by element in the order of the structure's list, and are given only where an element's atoms differ by 0.05 e or more.", "A Bader charge is not an oxidation state: in a salt it's usually smaller, and in an alloy it also counts how the atoms share the space.", "Our own script averages the atoms' charges, and gives any maximum of the density on a bond between two like atoms of a non-metal or metalloid to those atoms.", "Electrons between the atoms, as in an electride, count as an atom's unless the density has a maximum there."], "values": {"mean_charges_e": {"La": 1.14, "In": -0.91}, "charges_of_unlike_sites_e": {"La1": 0.91, "La2": 1.22, "In1": -0.57, "In2": -1.14}, "mean_basin_volumes_Å3": {"La": 26.3, "In": 34.1}}, "structure": {"cell": {"a": 9.717, "c": 6.738}, "sites": [["La", "2b", 0, 0, 0], ["La", "6g", 0.369, 0, 0.25], ["In", "4d", "1/3", "2/3", 0], ["In", "6g", 0.6955, 0, 0.25]], "relaxed_in": "r²SCAN", "starting_structure": "a calculated one from the Alexandria database"}, "ground_state": {"method": "r²SCAN", "program": "our DFT code", "energy_above_hull_meV_per_atom": 109, "magnetic_order": "none"}, "run_times": {"this_property": ["Our DFT code, r²SCAN single point with Bader charges (18 atoms, 200 k-points): 14 s on 16 vCPUs (Intel Xeon)."]}}